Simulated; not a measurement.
{"formula": "Ti5ON4", "space_group": "Immm", "property": "orbital make-up of the electronic states", "method": {"name": "r²SCAN, with Löwdin's projections of the states", "program": "our DFT code", "known_error": "In our tests on 61 crystals, our DFT code and VASP agreed within 0.05 eV on a centre and 1 point on a share nine times in ten, but another choice of orbitals often changes a share by 10 to 60% of itself, and typically moves a centre by 0.1 eV, or by 0.3 for an early metal's d and 0.7 for a metal's p."}, "notes": ["Our DFT code projects the states on free atoms' orbitals, made orthogonal by Löwdin's method, and our own script averages over energy, so counts and shares are approximate.", "A shell's centre is the mean energy of the middle 80% of its filled states, over all its element's atoms, and its marks are the means around their 10% and 90% points. Its count includes its share of the bonds, so a formally empty shell has one too.", "What a shell has below the lowest energy that is counted, as in the 2s bands of N, O and F, is left out, so its count can be short.", "Energies are from the Fermi level, and states are counted down to −12 eV. A shell may have gaps between its marks, so its centre is a mean and needn't be a level. Weight in a distant band can pull a mark far out, and the centre too.", "Densities of states are of both spins, and are converged to about 5%, except beside narrow peaks and in dips. Those at the Fermi level are averaged over about 0.1 eV, so beside a steep edge they take in its tail.", "The rest of the states lies in shells that aren't named, such as most elements' outer s, or in no orbital, as between the atoms. Most metals' empty p shells aren't projected on, so their neighbours' counts and shares take in part of that weight."], "structure": {"cell": {"a": 2.994, "b": 4.236, "c": 15.031}, "sites": [["Ti", "2a", 0, 0, 0], ["Ti", "4i", 0, 0, 0.1991], ["Ti", "4i", 0, 0, 0.3939], ["O", "2d", 0.5, 0, 0.5], ["N", "4j", 0.5, 0, 0.0992], ["N", "4j", 0.5, 0, 0.2994]], "relaxed_in": "r²SCAN", "starting_structure": "a calculated one from the Alexandria database"}, "values": {"filled_shells": {"Ti 3d": {"electrons_per_atom": 2.5, "centre_eV": -3.9, "lower_mark_eV": -7.3, "upper_mark_eV": -0.3}, "O 2p": {"electrons_per_atom": 5.0, "centre_eV": -7.58, "lower_mark_eV": -8.6, "upper_mark_eV": -5.6}, "N 2p": {"electrons_per_atom": 4.2, "centre_eV": -5.67, "lower_mark_eV": -7.3, "upper_mark_eV": -4.0}}, "states_at_the_fermi_level_per_eV_per_atom": 0.5, "mean_states_per_eV_per_atom_in_ranges_from_the_fermi_level": {"−1.5 to 0 eV": 0.31, "−0.3 to 0 eV": 0.45, "0 to 0.3 eV": 0.53, "0 to 1.5 eV": 0.74}, "shares_at_the_fermi_level_percent": {"Ti 3d": 87, "N 2p": 9, "O 2p": 2, "the rest": 2}, "states_at_the_fermi_level_per_eV_per_atom_of_its_element": {"Ti 3d": 0.87, "O 2p": 0.12, "N 2p": 0.11}}, "ground_state": {"method": "r²SCAN", "program": "our DFT code", "energy_above_hull_meV_per_atom": 35, "magnetic_order": "none"}, "notes_on_the_results": {"notes": ["Within 1.5 eV of the Fermi level the density of states, per eV and atom and averaged over about 0.1 eV, is highest (1.32) at the upper end of that range. Within 1.5 eV of the Fermi level it is lowest (0.15) at the lower end of that range."]}, "run_times": {"this_property": ["Our DFT code, r²SCAN single point with density of states (10 atoms, 12×12×12 k-mesh, 22×22×22 k-mesh for the density of states): 43 s on 16 vCPUs (AMD EPYC)."]}}